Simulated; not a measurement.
{"material": "amorphous MgSiO₃ on GaN", "family": "amorphous insulators on GaN and silicon carbide", "design": {"channel": "GaN", "host": "Si", "guest": "Mg", "share": 0.5, "nitrogen": 0}, "what": "one periodic stack of amorphous MgSiO₃ and GaN(0001), with two interfaces", "formula": "Ga120Mg26H18N120O87Si26", "method": "Quenched from the melt with the learned potential PET-MAD, and partly relaxed in r²SCAN with the channel's inner planes held. The barriers use this stack's line-up, HSE06 edges for the channel, and dielectric-dependent PBE0 edges for the vibrating glass. The channel is two mirrored halves, whose backs are capped with hydrogen and face each other across a gap.", "check_against_measurements": {"summary": "Barriers for holes were compared with 18 photoemission values from three groups, mostly of simple oxides on GaN. A change of insulator within one group's values was 0.63 eV off, against 1.03 eV for predicting no change, but among the metal oxides alone it was hardly better than predicting no change. Barriers for electrons failed the same check (1.6 eV off, no better than no change), and oxynitrides, the interface's own dipole and the other properties are unchecked.", "properties": {"barrier for holes": {"bar": "missed, with an error in a change of 0.63 eV, where 0.5 was allowed and predicting no change gives 1.03", "least_change_taken_as_resolved": "0.65 eV"}}, "failed": {"barrier for electrons": "an error in a change of 1.63 eV, against a bar of 0.50 and 1.60 for predicting no change"}}, "known_limit": "Against 12 measured cases on GaN and SiC, ten of this method's conduction edges were within about 0.8 eV, as often high as low. MgO's was about 3 eV too low, and that of an oxide of Al and Ti 1.5 eV too high. So a change in the barrier for electrons between insulators was no better than predicting none.", "caveats": ["By our own rule, a cell is partly crystallised if its cations' strongest Bragg peak is over half a perfect crystal's. Glassy ones have 0.15 to 0.4 of it, and some lie between.", "The hybrid's gaps of these glasses can miss those of real films by about 2 eV either way. Silica's is 9.9 eV against a measured 8.9 (Afanas'ev and Stesmans, 2000), and MgO's barriers on GaN are 2.3 eV for holes and 0.1 for electrons, against a measured 1.2 and 2.8 (Supardan and colleagues, 2019)."], "against_photoemission": "This very pair wasn't compared. In the check's MgO on GaN, the insulator's conduction edge over the channel's valence edge is 2.91 eV below one group's measured value, and the barrier for holes is 1.12 eV above one group's measured value. In the check's SiO₂ on GaN, the barrier for holes is within 0.1 eV of the median of 2 series of measurements (whose values span 1.2 eV). This design may miss by another amount.", "quench_ps": 13.8, "partly_crystallised": false, "strongest_bragg_peak_of_the_cations": 0.172, "barriers_ev": {"electrons": 2.977, "holes": 1.729}, "r2scan_gap_at_one_k_point_ev": 2.411, "largest_force_left_ev_angstrom": 0.084, "structure_from_learned_potential": {"lattice_angstrom": [[9.567, 5.524, 0.0], [-9.567, 5.524, 0.0], [0.0, 0.0, 47.416]], "sites_fractional": [["Ga", 0.999, 0.5061, 0.5892], ["Ga", 0.1616, 0.8383, 0.5953], ["Ga", 0.003, 0.0068, 0.5889], ["Ga", 0.1684, 0.3382, 0.5919], ["Ga", 0.332, 0.669, 0.5919], ["Ga", 0.3337, 0.1693, 0.592], ["Ga", 0.4926, 0.4999, 0.5908], ["Ga", 0.6636, 0.8344, 0.5914], ["Ga", 0.5009, 0.0065, 0.5899], ["Ga", 0.6705, 0.3414, 0.5897], ["Ga", 0.8279, 0.6794, 0.5919], ["Ga", 0.8323, 0.1673, 0.5906], ["N", 0.1683, 0.6767, 0.5795], ["N", 0.3296, 0.9996, 0.5792], ["N", 0.172, 0.1751, 0.577], ["N", 0.3302, 0.5034, 0.5769], ["N", 0.4987, 0.8371, 0.5785], ["N", 0.499, 0.3348, 0.5787], ["N", 0.6574, 0.6667, 0.5775], ["N", 0.8315, 0.9992, 0.5777], ["N", 0.6693, 0.1733, 0.5772], ["N", 0.832, 0.5122, 0.5774], ["N", 0.0003, 0.8368, 0.5784], ["N", 0.999, 0.3349, 0.5786], ["Ga", 0.1679, 0.6694, 0.5375], ["Ga", 0.3318, 0.9992, 0.5374], ["Ga", 0.1683, 0.1687, 0.5364], ["Ga", 0.3328, 0.5002, 0.5365], ["Ga", 0.4998, 0.8332, 0.537], ["Ga", 0.4993, 0.3332, 0.537], ["Ga", 0.6655, 0.6665, 0.5366], ["Ga", 0.8327, 0.9994, 0.5365], ["Ga", 0.6673, 0.1676, 0.5363], ["Ga", 0.8329, 0.502, 0.5365], ["Ga", 0.0006, 0.8329, 0.537], ["Ga", 0.0004, 0.3331, 0.5369], ["N", 0.0, 0.5, 0.5235], ["N", 0.1667, 0.8333, 0.5235], ["N", 0.0, 0.0, 0.5235], ["N", 0.1667, 0.3333, 0.5235], ["N", 0.3333, 0.6667, 0.5235], ["N", 0.3333, 0.1667, 0.5235], ["N", 0.5, 0.5, 0.5235], ["N", 0.6667, 0.8333, 0.5235], ["N", 0.5, 0.0, 0.5235], ["N", 0.6667, 0.3333, 0.5235], ["N", 0.8333, 0.6667, 0.5235], ["N", 0.8333, 0.1667, 0.5235], ["Ga", 0.0, 0.5, 0.4822], ["Ga", 0.1667, 0.8333, 0.4822], ["Ga", 0.0, 0.0, 0.4822], ["Ga", 0.1667, 0.3333, 0.4822], ["Ga", 0.3333, 0.6667, 0.4822], ["Ga", 0.3333, 0.1667, 0.4822], ["Ga", 0.5, 0.5, 0.4822], ["Ga", 0.6667, 0.8333, 0.4822], ["Ga", 0.5, 0.0, 0.4822], ["Ga", 0.6667, 0.3333, 0.4822], ["Ga", 0.8333, 0.6667, 0.4822], ["Ga", 0.8333, 0.1667, 0.4822], ["N", 0.1667, 0.6667, 0.4687], ["N", 0.3333, 1.0, 0.4687], ["N", 0.1667, 0.1667, 0.4687], ["N", 0.3333, 0.5, 0.4687], ["N", 0.5, 0.8333, 0.4687], ["N", 0.5, 0.3333, 0.4687], ["N", 0.6667, 0.6667, 0.4687], ["N", 0.8333, 1.0, 0.4687], ["N", 0.6667, 0.1667, 0.4687], ["N", 0.8333, 0.5, 0.4687], ["N", 0.0, 0.8333, 0.4687], ["N", 1.0, 0.3333, 0.4687], ["Ga", 0.1667, 0.6667, 0.4274], ["Ga", 0.3333, 1.0, 0.4274], ["Ga", 0.1667, 0.1667, 0.4274], ["Ga", 0.3333, 0.5, 0.4274], ["Ga", 0.5, 0.8333, 0.4274], ["Ga", 0.5, 0.3333, 0.4274], ["Ga", 0.6667, 0.6667, 0.4274], ["Ga", 0.8333, 1.0, 0.4274], ["Ga", 0.6667, 0.1667, 0.4274], ["Ga", 0.8333, 0.5, 0.4274], ["Ga", 0.0, 0.8333, 0.4274], ["Ga", 1.0, 0.3333, 0.4274], ["N", 0.0, 0.5, 0.4139], ["N", 0.1667, 0.8333, 0.4139], ["N", 0.0, 0.0, 0.4139], ["N", 0.1667, 0.3333, 0.4139], ["N", 0.3333, 0.6667, 0.4139], ["N", 0.3333, 0.1667, 0.4139], ["N", 0.5, 0.5, 0.4139], ["N", 0.6667, 0.8333, 0.4139], ["N", 0.5, 0.0, 0.4139], ["N", 0.6667, 0.3333, 0.4139], ["N", 0.8333, 0.6667, 0.4139], ["N", 0.8333, 0.1667, 0.4139], ["Ga", 0.0, 0.5, 0.3726], ["Ga", 0.1667, 0.8333, 0.3726], ["Ga", 0.0, 0.0, 0.3726], ["Ga", 0.1667, 0.3333, 0.3726], ["Ga", 0.3333, 0.6667, 0.3726], ["Ga", 0.3333, 0.1667, 0.3726], ["Ga", 0.5, 0.5, 0.3726], ["Ga", 0.6667, 0.8333, 0.3726], ["Ga", 0.5, 0.0, 0.3726], ["Ga", 0.6667, 0.3333, 0.3726], ["Ga", 0.8333, 0.6667, 0.3726], ["Ga", 0.8333, 0.1667, 0.3726], ["N", 0.1667, 0.6667, 0.3591], ["N", 0.3333, 1.0, 0.3591], ["N", 0.1667, 0.1667, 0.3591], ["N", 0.3333, 0.5, 0.3591], ["N", 0.5, 0.8333, 0.3591], ["N", 0.5, 0.3333, 0.3591], ["N", 0.6667, 0.6667, 0.3591], ["N", 0.8333, 1.0, 0.3591], ["N", 0.6667, 0.1667, 0.3591], ["N", 0.8333, 0.5, 0.3591], ["N", 0.0, 0.8333, 0.3591], ["N", 1.0, 0.3333, 0.3591], ["H", 0.3333, 1.0, 0.3376], ["H", 0.1667, 0.1667, 0.3376], ["H", 0.3333, 0.5, 0.3376], ["H", 0.5, 0.8333, 0.3376], ["H", 0.6667, 0.6667, 0.3376], ["H", 0.6667, 0.1667, 0.3376], ["H", 0.8333, 0.5, 0.3376], ["H", 0.0, 0.8333, 0.3376], ["H", 1.0, 0.3333, 0.3376], ["Ga", 0.0029, 0.4959, 0.0021], ["Ga", 0.1675, 0.8234, 0.0008], ["Ga", 0.0026, 0.9913, 0.9982], ["Ga", 0.1697, 0.3249, 0.9964], ["Ga", 0.333, 0.6601, 0.0011], ["Ga", 0.33, 0.158, 0.9972], ["Ga", 0.5006, 0.4927, 0.0011], ["Ga", 0.667, 0.8317, 0.0013], ["Ga", 0.5002, 0.9946, 0.9987], ["Ga", 0.6662, 0.3267, 0.0029], ["Ga", 0.8324, 0.6575, 0.0005], ["Ga", 0.833, 0.1591, 0.0005], ["N", 0.1683, 0.6602, 0.015], ["N", 0.3339, 0.9931, 0.0126], ["N", 0.165, 0.1594, 0.0127], ["N", 0.3343, 0.4936, 0.013], ["N", 0.4985, 0.8275, 0.0136], ["N", 0.4966, 0.3244, 0.0136], ["N", 0.667, 0.6634, 0.0134], ["N", 0.8372, 0.9956, 0.0136], ["N", 0.6666, 0.1603, 0.014], ["N", 0.8354, 0.4949, 0.0147], ["N", 0.9998, 0.8231, 0.0134], ["N", 0.002, 0.3265, 0.0121], ["Ga", 0.1671, 0.6665, 0.0556], ["Ga", 0.3339, 1.0, 0.054], ["Ga", 0.1665, 0.1659, 0.0537], ["Ga", 0.3328, 0.4985, 0.0544], ["Ga", 0.4996, 0.8329, 0.0548], ["Ga", 0.4983, 0.3313, 0.0548], ["Ga", 0.6668, 0.6665, 0.0549], ["Ga", 0.8349, 0.9998, 0.0547], ["Ga", 0.6665, 0.1652, 0.055], ["Ga", 0.834, 0.5001, 0.0555], ["Ga", 0.0001, 0.8326, 0.0546], ["Ga", 0.001, 0.3319, 0.0542], ["N", 0.0, 0.5, 0.0683], ["N", 0.1667, 0.8333, 0.0683], ["N", 0.0, 0.0, 0.0683], ["N", 0.1667, 0.3333, 0.0683], ["N", 0.3333, 0.6667, 0.0683], ["N", 0.3333, 0.1667, 0.0683], ["N", 0.5, 0.5, 0.0683], ["N", 0.6667, 0.8333, 0.0683], ["N", 0.5, 0.0, 0.0683], ["N", 0.6667, 0.3333, 0.0683], ["N", 0.8333, 0.6667, 0.0683], ["N", 0.8333, 0.1667, 0.0683], ["Ga", 0.0, 0.5, 0.1095], ["Ga", 0.1667, 0.8333, 0.1095], ["Ga", 0.0, 0.0, 0.1095], ["Ga", 0.1667, 0.3333, 0.1095], ["Ga", 0.3333, 0.6667, 0.1095], ["Ga", 0.3333, 0.1667, 0.1095], ["Ga", 0.5, 0.5, 0.1095], ["Ga", 0.6667, 0.8333, 0.1095], ["Ga", 0.5, 0.0, 0.1095], ["Ga", 0.6667, 0.3333, 0.1095], ["Ga", 0.8333, 0.6667, 0.1095], ["Ga", 0.8333, 0.1667, 0.1095], ["N", 0.1667, 0.6667, 0.123], ["N", 0.3333, 1.0, 0.123], ["N", 0.1667, 0.1667, 0.123], ["N", 0.3333, 0.5, 0.123], ["N", 0.5, 0.8333, 0.123], ["N", 0.5, 0.3333, 0.123], ["N", 0.6667, 0.6667, 0.123], ["N", 0.8333, 1.0, 0.123], ["N", 0.6667, 0.1667, 0.123], ["N", 0.8333, 0.5, 0.123], ["N", 0.0, 0.8333, 0.123], ["N", 1.0, 0.3333, 0.123], ["Ga", 0.1667, 0.6667, 0.1643], ["Ga", 0.3333, 1.0, 0.1643], ["Ga", 0.1667, 0.1667, 0.1643], ["Ga", 0.3333, 0.5, 0.1643], ["Ga", 0.5, 0.8333, 0.1643], ["Ga", 0.5, 0.3333, 0.1643], ["Ga", 0.6667, 0.6667, 0.1643], ["Ga", 0.8333, 1.0, 0.1643], ["Ga", 0.6667, 0.1667, 0.1643], ["Ga", 0.8333, 0.5, 0.1643], ["Ga", 0.0, 0.8333, 0.1643], ["Ga", 1.0, 0.3333, 0.1643], ["N", 0.0, 0.5, 0.1778], ["N", 0.1667, 0.8333, 0.1778], ["N", 0.0, 0.0, 0.1778], ["N", 0.1667, 0.3333, 0.1778], ["N", 0.3333, 0.6667, 0.1778], ["N", 0.3333, 0.1667, 0.1778], ["N", 0.5, 0.5, 0.1778], ["N", 0.6667, 0.8333, 0.1778], ["N", 0.5, 0.0, 0.1778], ["N", 0.6667, 0.3333, 0.1778], ["N", 0.8333, 0.6667, 0.1778], ["N", 0.8333, 0.1667, 0.1778], ["Ga", 0.0, 0.5, 0.2191], ["Ga", 0.1667, 0.8333, 0.2191], ["Ga", 0.0, 0.0, 0.2191], ["Ga", 0.1667, 0.3333, 0.2191], ["Ga", 0.3333, 0.6667, 0.2191], ["Ga", 0.3333, 0.1667, 0.2191], ["Ga", 0.5, 0.5, 0.2191], ["Ga", 0.6667, 0.8333, 0.2191], ["Ga", 0.5, 0.0, 0.2191], ["Ga", 0.6667, 0.3333, 0.2191], ["Ga", 0.8333, 0.6667, 0.2191], ["Ga", 0.8333, 0.1667, 0.2191], ["N", 0.1667, 0.6667, 0.2326], ["N", 0.3333, 1.0, 0.2326], ["N", 0.1667, 0.1667, 0.2326], ["N", 0.3333, 0.5, 0.2326], ["N", 0.5, 0.8333, 0.2326], ["N", 0.5, 0.3333, 0.2326], ["N", 0.6667, 0.6667, 0.2326], ["N", 0.8333, 1.0, 0.2326], ["N", 0.6667, 0.1667, 0.2326], ["N", 0.8333, 0.5, 0.2326], ["N", 0.0, 0.8333, 0.2326], ["N", 1.0, 0.3333, 0.2326], ["H", 0.3333, 1.0, 0.2541], ["H", 0.1667, 0.1667, 0.2541], ["H", 0.3333, 0.5, 0.2541], ["H", 0.5, 0.8333, 0.2541], ["H", 0.6667, 0.6667, 0.2541], ["H", 0.6667, 0.1667, 0.2541], ["H", 0.8333, 0.5, 0.2541], ["H", 0.0, 0.8333, 0.2541], ["H", 1.0, 0.3333, 0.2541], ["O", 0.1643, 0.6372, 0.9158], ["O", 0.4004, 0.1071, 0.6976], ["O", 0.0691, 0.5865, 0.7494], ["O", 0.7985, 0.1115, 0.7355], ["Mg", 0.7969, 0.6682, 0.8234], ["O", 0.6468, 0.8597, 0.6328], ["Si", 0.6629, 0.0164, 0.6433], ["O", 0.6343, 0.4267, 0.9177], ["O", 0.6668, 0.949, 0.8591], ["O", 0.9813, 0.5168, 0.6265], ["O", 0.9162, 0.0436, 0.7742], ["O", 0.0222, 0.8167, 0.7616], ["Mg", 0.2705, 0.8751, 0.8285], ["Mg", 0.7513, 0.1436, 0.8842], ["O", 0.822, 0.8047, 0.7302], ["Si", 0.842, 0.4453, 0.6456], ["O", 0.4682, 0.4901, 0.6301], ["Mg", 0.8661, 0.9691, 0.8495], ["O", 0.1049, 0.261, 0.8231], ["O", 0.3763, 0.3418, 0.711], ["O", 0.9961, 0.9467, 0.961], ["O", 0.3086, 0.1287, 0.9598], ["O", 0.7898, 0.6276, 0.9609], ["Si", 0.1836, 0.9035, 0.7722], ["Mg", 0.8191, 0.812, 0.9461], ["O", 0.0875, 0.5575, 0.6829], ["O", 0.4837, 0.765, 0.8211], ["Mg", 0.2523, 0.2247, 0.932], ["O", 0.5218, 0.0153, 0.7328], ["O", 0.7936, 0.3716, 0.7677], ["Mg", 0.4916, 0.5552, 0.7034], ["Si", 0.0513, 0.3101, 0.8506], ["O", 0.3699, 0.4524, 0.8006], ["O", 0.3104, 0.8385, 0.6993], ["Si", 0.0419, 0.5628, 0.8281], ["Mg", 0.3531, 0.5045, 0.9423], ["O", 0.2725, 0.9784, 0.744], ["O", 0.894, 0.3812, 0.7178], ["O", 0.5705, 0.7674, 0.7169], ["O", 0.0086, 0.8095, 0.8893], ["O", 0.1395, 0.8703, 0.6365], ["O", 0.9856, 0.4126, 0.8442], ["O", 0.6556, 0.8055, 0.7706], ["O", 0.234, 0.7926, 0.7835], ["O", 0.7789, 0.754, 0.8593], ["Mg", 0.4992, 0.1572, 0.6577], ["Si", 0.9776, 0.3922, 0.6886], ["O", 0.48, 0.9991, 0.8314], ["O", 0.584, 0.5713, 0.7432], ["Si", 0.9323, 0.7458, 0.7337], ["O", 0.6201, 0.5005, 0.8071], ["O", 0.64, 0.0337, 0.6753], ["O", 0.6251, 0.2615, 0.8725], ["O", 0.817, 0.1277, 0.6295], ["Mg", 0.6496, 0.4523, 0.7644], ["Si", 0.8382, 0.7084, 0.8857], ["Mg", 0.8504, 0.3395, 0.9464], ["O", 0.7964, 0.7421, 0.6265], ["O", 0.4209, 0.6427, 0.8886], ["O", 0.6414, 0.6639, 0.6722], ["O", 0.0421, 0.2903, 0.6851], ["Si", 0.6581, 0.7374, 0.7401], ["Si", 0.4782, 0.2766, 0.7079], ["O", 0.0288, 0.0943, 0.7242], ["O", 0.518, 0.4854, 0.961], ["Si", 0.6556, 0.4758, 0.95], ["Mg", 0.6369, 0.5025, 0.6543], ["Mg", 0.1777, 0.2535, 0.7054], ["Mg", 0.6241, 0.7999, 0.8886], ["Mg", 0.4649, 0.6511, 0.7896], ["O", 0.7017, 0.008, 0.8055], ["O", 0.6853, 0.8647, 0.962], ["O", 0.6888, 0.3587, 0.9643], ["Mg", 0.6778, 0.1952, 0.7462], ["O", 0.3007, 0.6382, 0.9618], ["O", 0.5374, 0.0343, 0.6285], ["O", 0.6881, 0.3642, 0.6288], ["O", 0.2681, 0.9829, 0.8628], ["O", 0.9293, 0.1762, 0.8667], ["Mg", 0.1841, 0.1267, 0.8236], ["O", 0.8306, 0.8593, 0.8125], ["O", 0.1907, 0.3584, 0.631], ["O", 0.8472, 0.9362, 0.6688], ["O", 0.5316, 0.989, 0.9609], ["O", 0.1666, 0.7885, 0.9612], ["O", 0.8496, 0.3321, 0.6656], ["Mg", 0.1621, 0.9523, 0.9435], ["Mg", 0.9764, 0.9485, 0.6981], ["Mg", 0.6452, 0.969, 0.7123], ["O", 0.6803, 0.9868, 0.9146], ["O", 0.8395, 0.5778, 0.7385], ["O", 0.0691, 0.302, 0.755], ["Mg", 0.0401, 0.7047, 0.6712], ["O", 0.0177, 0.5084, 0.9623], ["O", 0.5678, 0.2954, 0.736], ["Si", 0.5752, 0.9255, 0.8296], ["O", 0.3333, 0.6406, 0.63], ["O", 0.1776, 0.0547, 0.9086], ["O", 0.3148, 0.6127, 0.7632], ["O", 0.3485, 0.3954, 0.9083], ["Si", 0.7794, 0.9322, 0.7907], ["O", 0.3281, 0.1378, 0.6317], ["O", 0.8067, 0.1493, 0.9606], ["O", 0.8412, 0.5709, 0.6621], ["O", 0.3946, 0.2493, 0.8264], ["O", 0.1414, 0.0796, 0.6742], ["O", 0.014, 0.7944, 0.7042], ["O", 0.203, 0.9878, 0.8006], ["Si", 0.3635, 0.4788, 0.8795], ["Si", 0.1626, 0.6449, 0.9487], ["Si", 0.3312, 0.5015, 0.6426], ["O", 0.1994, 0.427, 0.8684], ["Si", 0.4632, 0.4169, 0.8218], ["O", 0.341, 0.5269, 0.6765], ["Mg", 0.2871, 0.6647, 0.6884], ["O", 0.4607, 0.4744, 0.8543], ["O", 0.0489, 0.0502, 0.626], ["O", 0.1171, 0.5304, 0.7999], ["Mg", 0.1753, 0.3842, 0.789], ["Si", 0.7378, 0.7952, 0.6526], ["O", 0.2017, 0.3333, 0.9588], ["O", 0.7505, 0.7364, 0.9103], ["Si", 0.9525, 0.1454, 0.7467], ["O", 0.1744, 0.6849, 0.8456], ["Mg", 0.9844, 0.1468, 0.6541], ["Mg", 0.4582, 0.1452, 0.851], ["Si", 0.1673, 0.032, 0.6437], ["Si", 0.72, 0.3899, 0.8934], ["Si", 0.6714, 0.9976, 0.9482], ["Mg", 0.2312, 0.6309, 0.8797], ["O", 0.8104, 0.5493, 0.8804], ["O", 0.8149, 0.3303, 0.9074], ["O", 0.0621, 0.0227, 0.8555], ["O", 0.9361, 0.612, 0.8188], ["Si", 0.3732, 0.9742, 0.7191], ["Si", 0.9054, 0.4735, 0.7452], ["Si", 0.191, 0.6349, 0.7729], ["Si", 0.1316, 0.9701, 0.8789], ["O", 0.562, 0.3385, 0.6783]]}, "structure_after_r2scan": {"lattice_angstrom": [[9.567, 5.524, 0.0], [-9.567, 5.524, 0.0], [0.0, 0.0, 47.416]], "sites_fractional": [["Ga", 0.0016, 0.5061, 0.5896], ["Ga", 0.165, 0.8398, 0.5947], ["Ga", 0.0056, 0.0089, 0.5893], ["Ga", 0.1705, 0.3394, 0.593], ["Ga", 0.3329, 0.6687, 0.5922], ["Ga", 0.3362, 0.1713, 0.5919], ["Ga", 0.4941, 0.5023, 0.5923], ["Ga", 0.6641, 0.8359, 0.5913], ["Ga", 0.5028, 0.0081, 0.5908], ["Ga", 0.6741, 0.3434, 0.5915], ["Ga", 0.8298, 0.6809, 0.5923], ["Ga", 0.8352, 0.1692, 0.5913], ["N", 0.1694, 0.6764, 0.5792], ["N", 0.3335, 0.0026, 0.5788], ["N", 0.1746, 0.1772, 0.5772], ["N", 0.3319, 0.5032, 0.5772], ["N", 0.4996, 0.8387, 0.5786], ["N", 0.5034, 0.3381, 0.5795], ["N", 0.6591, 0.6686, 0.5778], ["N", 0.8332, 0.0008, 0.5779], ["N", 0.6719, 0.1757, 0.5779], ["N", 0.8344, 0.5134, 0.5782], ["N", 0.0009, 0.8382, 0.5783], ["N", 0.0016, 0.335, 0.5784], ["Ga", 0.168, 0.6693, 0.5376], ["Ga", 0.3326, 0.9997, 0.5374], ["Ga", 0.1687, 0.1693, 0.5367], ["Ga", 0.3329, 0.4999, 0.5369], ["Ga", 0.4996, 0.8335, 0.5372], ["Ga", 0.5002, 0.334, 0.5376], ["Ga", 0.6653, 0.6664, 0.5369], ["Ga", 0.8331, 0.9997, 0.5368], ["Ga", 0.6677, 0.1682, 0.5368], ["Ga", 0.8331, 0.5021, 0.5371], ["Ga", 0.0004, 0.8331, 0.5372], ["Ga", 0.0009, 0.333, 0.5372], ["N", 0.0, 0.5, 0.5235], ["N", 0.1667, 0.8333, 0.5235], ["N", 0.0, 0.0, 0.5235], ["N", 0.1667, 0.3333, 0.5235], ["N", 0.3333, 0.6667, 0.5235], ["N", 0.3333, 0.1667, 0.5235], ["N", 0.5, 0.5, 0.5235], ["N", 0.6667, 0.8333, 0.5235], ["N", 0.5, 0.0, 0.5235], ["N", 0.6667, 0.3333, 0.5235], ["N", 0.8333, 0.6667, 0.5235], ["N", 0.8333, 0.1667, 0.5235], ["Ga", 0.0, 0.5, 0.4822], ["Ga", 0.1667, 0.8333, 0.4822], ["Ga", 0.0, 0.0, 0.4822], ["Ga", 0.1667, 0.3333, 0.4822], ["Ga", 0.3333, 0.6667, 0.4822], ["Ga", 0.3333, 0.1667, 0.4822], ["Ga", 0.5, 0.5, 0.4822], ["Ga", 0.6667, 0.8333, 0.4822], ["Ga", 0.5, 0.0, 0.4822], ["Ga", 0.6667, 0.3333, 0.4822], ["Ga", 0.8333, 0.6667, 0.4822], ["Ga", 0.8333, 0.1667, 0.4822], ["N", 0.1667, 0.6667, 0.4687], ["N", 0.3333, 1.0, 0.4687], ["N", 0.1667, 0.1667, 0.4687], ["N", 0.3333, 0.5, 0.4687], ["N", 0.5, 0.8333, 0.4687], ["N", 0.5, 0.3333, 0.4687], ["N", 0.6667, 0.6667, 0.4687], ["N", 0.8333, 1.0, 0.4687], ["N", 0.6667, 0.1667, 0.4687], ["N", 0.8333, 0.5, 0.4687], ["N", 0.0, 0.8333, 0.4687], ["N", 1.0, 0.3333, 0.4687], ["Ga", 0.1667, 0.6667, 0.4274], ["Ga", 0.3333, 1.0, 0.4274], ["Ga", 0.1667, 0.1667, 0.4274], ["Ga", 0.3333, 0.5, 0.4274], ["Ga", 0.5, 0.8333, 0.4274], ["Ga", 0.5, 0.3333, 0.4274], ["Ga", 0.6667, 0.6667, 0.4274], ["Ga", 0.8333, 1.0, 0.4274], ["Ga", 0.6667, 0.1667, 0.4274], ["Ga", 0.8333, 0.5, 0.4274], ["Ga", 0.0, 0.8333, 0.4274], ["Ga", 1.0, 0.3333, 0.4274], ["N", 0.0, 0.5, 0.4139], ["N", 0.1667, 0.8333, 0.4139], ["N", 0.0, 0.0, 0.4139], ["N", 0.1667, 0.3333, 0.4139], ["N", 0.3333, 0.6667, 0.4139], ["N", 0.3333, 0.1667, 0.4139], ["N", 0.5, 0.5, 0.4139], ["N", 0.6667, 0.8333, 0.4139], ["N", 0.5, 0.0, 0.4139], ["N", 0.6667, 0.3333, 0.4139], ["N", 0.8333, 0.6667, 0.4139], ["N", 0.8333, 0.1667, 0.4139], ["Ga", 0.0, 0.5, 0.3726], ["Ga", 0.1667, 0.8333, 0.3726], ["Ga", 0.0, 0.0, 0.3726], ["Ga", 0.1667, 0.3333, 0.3726], ["Ga", 0.3333, 0.6667, 0.3726], ["Ga", 0.3333, 0.1667, 0.3726], ["Ga", 0.5, 0.5, 0.3726], ["Ga", 0.6667, 0.8333, 0.3726], ["Ga", 0.5, 0.0, 0.3726], ["Ga", 0.6667, 0.3333, 0.3726], ["Ga", 0.8333, 0.6667, 0.3726], ["Ga", 0.8333, 0.1667, 0.3726], ["N", 0.1667, 0.6667, 0.3591], ["N", 0.3333, 1.0, 0.3591], ["N", 0.1667, 0.1667, 0.3591], ["N", 0.3333, 0.5, 0.3591], ["N", 0.5, 0.8333, 0.3591], ["N", 0.5, 0.3333, 0.3591], ["N", 0.6667, 0.6667, 0.3591], ["N", 0.8333, 1.0, 0.3591], ["N", 0.6667, 0.1667, 0.3591], ["N", 0.8333, 0.5, 0.3591], ["N", 0.0, 0.8333, 0.3591], ["N", 1.0, 0.3333, 0.3591], ["H", 0.3333, 1.0, 0.3376], ["H", 0.1667, 0.1667, 0.3376], ["H", 0.3333, 0.5, 0.3376], ["H", 0.5, 0.8333, 0.3376], ["H", 0.6667, 0.6667, 0.3376], ["H", 0.6667, 0.1667, 0.3376], ["H", 0.8333, 0.5, 0.3376], ["H", 0.0, 0.8333, 0.3376], ["H", 1.0, 0.3333, 0.3376], ["Ga", 0.0012, 0.497, 0.0019], ["Ga", 0.1662, 0.8248, 0.0009], ["Ga", 0.0009, 0.9925, 0.9983], ["Ga", 0.1686, 0.3261, 0.9966], ["Ga", 0.3312, 0.6613, 0.0008], ["Ga", 0.3283, 0.1588, 0.9972], ["Ga", 0.4991, 0.4943, 0.0011], ["Ga", 0.6658, 0.8331, 0.0012], ["Ga", 0.4992, 0.996, 0.999], ["Ga", 0.6647, 0.3283, 0.0028], ["Ga", 0.8314, 0.6592, 0.0002], ["Ga", 0.8317, 0.1605, 0.0003], ["N", 0.167, 0.6612, 0.0149], ["N", 0.3328, 0.9941, 0.0127], ["N", 0.1637, 0.1604, 0.0129], ["N", 0.3333, 0.4955, 0.013], ["N", 0.4973, 0.8283, 0.0136], ["N", 0.4955, 0.3259, 0.0136], ["N", 0.6662, 0.665, 0.0133], ["N", 0.8358, 0.9973, 0.0136], ["N", 0.6658, 0.1621, 0.014], ["N", 0.8343, 0.4966, 0.0146], ["N", 0.9987, 0.8241, 0.0135], ["N", 0.0008, 0.3278, 0.0121], ["Ga", 0.167, 0.6666, 0.0555], ["Ga", 0.3337, 0.0001, 0.054], ["Ga", 0.1663, 0.166, 0.0537], ["Ga", 0.3327, 0.4989, 0.0543], ["Ga", 0.4994, 0.8329, 0.0547], ["Ga", 0.4981, 0.3315, 0.0547], ["Ga", 0.6667, 0.6667, 0.0547], ["Ga", 0.8348, 0.0001, 0.0546], ["Ga", 0.6664, 0.1656, 0.0549], ["Ga", 0.8339, 0.5004, 0.0554], ["Ga", 0.9999, 0.8326, 0.0545], ["Ga", 0.0008, 0.332, 0.0541], ["N", 0.0, 0.5, 0.0683], ["N", 0.1667, 0.8333, 0.0683], ["N", 0.0, 0.0, 0.0683], ["N", 0.1667, 0.3333, 0.0683], ["N", 0.3333, 0.6667, 0.0683], ["N", 0.3333, 0.1667, 0.0683], ["N", 0.5, 0.5, 0.0683], ["N", 0.6667, 0.8333, 0.0683], ["N", 0.5, 0.0, 0.0683], ["N", 0.6667, 0.3333, 0.0683], ["N", 0.8333, 0.6667, 0.0683], ["N", 0.8333, 0.1667, 0.0683], ["Ga", 0.0, 0.5, 0.1095], ["Ga", 0.1667, 0.8333, 0.1095], ["Ga", 0.0, 0.0, 0.1095], ["Ga", 0.1667, 0.3333, 0.1095], ["Ga", 0.3333, 0.6667, 0.1095], ["Ga", 0.3333, 0.1667, 0.1095], ["Ga", 0.5, 0.5, 0.1095], ["Ga", 0.6667, 0.8333, 0.1095], ["Ga", 0.5, 0.0, 0.1095], ["Ga", 0.6667, 0.3333, 0.1095], ["Ga", 0.8333, 0.6667, 0.1095], ["Ga", 0.8333, 0.1667, 0.1095], ["N", 0.1667, 0.6667, 0.123], ["N", 0.3333, 1.0, 0.123], ["N", 0.1667, 0.1667, 0.123], ["N", 0.3333, 0.5, 0.123], ["N", 0.5, 0.8333, 0.123], ["N", 0.5, 0.3333, 0.123], ["N", 0.6667, 0.6667, 0.123], ["N", 0.8333, 1.0, 0.123], ["N", 0.6667, 0.1667, 0.123], ["N", 0.8333, 0.5, 0.123], ["N", 0.0, 0.8333, 0.123], ["N", 1.0, 0.3333, 0.123], ["Ga", 0.1667, 0.6667, 0.1643], ["Ga", 0.3333, 1.0, 0.1643], ["Ga", 0.1667, 0.1667, 0.1643], ["Ga", 0.3333, 0.5, 0.1643], ["Ga", 0.5, 0.8333, 0.1643], ["Ga", 0.5, 0.3333, 0.1643], ["Ga", 0.6667, 0.6667, 0.1643], ["Ga", 0.8333, 1.0, 0.1643], ["Ga", 0.6667, 0.1667, 0.1643], ["Ga", 0.8333, 0.5, 0.1643], ["Ga", 0.0, 0.8333, 0.1643], ["Ga", 1.0, 0.3333, 0.1643], ["N", 0.0, 0.5, 0.1778], ["N", 0.1667, 0.8333, 0.1778], ["N", 0.0, 0.0, 0.1778], ["N", 0.1667, 0.3333, 0.1778], ["N", 0.3333, 0.6667, 0.1778], ["N", 0.3333, 0.1667, 0.1778], ["N", 0.5, 0.5, 0.1778], ["N", 0.6667, 0.8333, 0.1778], ["N", 0.5, 0.0, 0.1778], ["N", 0.6667, 0.3333, 0.1778], ["N", 0.8333, 0.6667, 0.1778], ["N", 0.8333, 0.1667, 0.1778], ["Ga", 0.0, 0.5, 0.2191], ["Ga", 0.1667, 0.8333, 0.2191], ["Ga", 0.0, 0.0, 0.2191], ["Ga", 0.1667, 0.3333, 0.2191], ["Ga", 0.3333, 0.6667, 0.2191], ["Ga", 0.3333, 0.1667, 0.2191], ["Ga", 0.5, 0.5, 0.2191], ["Ga", 0.6667, 0.8333, 0.2191], ["Ga", 0.5, 0.0, 0.2191], ["Ga", 0.6667, 0.3333, 0.2191], ["Ga", 0.8333, 0.6667, 0.2191], ["Ga", 0.8333, 0.1667, 0.2191], ["N", 0.1667, 0.6667, 0.2326], ["N", 0.3333, 1.0, 0.2326], ["N", 0.1667, 0.1667, 0.2326], ["N", 0.3333, 0.5, 0.2326], ["N", 0.5, 0.8333, 0.2326], ["N", 0.5, 0.3333, 0.2326], ["N", 0.6667, 0.6667, 0.2326], ["N", 0.8333, 1.0, 0.2326], ["N", 0.6667, 0.1667, 0.2326], ["N", 0.8333, 0.5, 0.2326], ["N", 0.0, 0.8333, 0.2326], ["N", 1.0, 0.3333, 0.2326], ["H", 0.3333, 1.0, 0.2541], ["H", 0.1667, 0.1667, 0.2541], ["H", 0.3333, 0.5, 0.2541], ["H", 0.5, 0.8333, 0.2541], ["H", 0.6667, 0.6667, 0.2541], ["H", 0.6667, 0.1667, 0.2541], ["H", 0.8333, 0.5, 0.2541], ["H", 0.0, 0.8333, 0.2541], ["H", 1.0, 0.3333, 0.2541], ["O", 0.1562, 0.6405, 0.9156], ["O", 0.4017, 0.1039, 0.6967], ["O", 0.0423, 0.5822, 0.7507], ["O", 0.7841, 0.1, 0.7362], ["Mg", 0.7789, 0.6599, 0.823], ["O", 0.6535, 0.8601, 0.6325], ["Si", 0.668, 0.0168, 0.6438], ["O", 0.6265, 0.4273, 0.9178], ["O", 0.6477, 0.9431, 0.8587], ["O", 0.9863, 0.494, 0.627], ["O", 0.8972, 0.0366, 0.776], ["O", 0.0016, 0.8157, 0.763], ["Mg", 0.2552, 0.8756, 0.8278], ["Mg", 0.7344, 0.1407, 0.8838], ["O", 0.7932, 0.7931, 0.7315], ["Si", 0.856, 0.4445, 0.6476], ["O", 0.4692, 0.4942, 0.6314], ["Mg", 0.8466, 0.964, 0.8486], ["O", 0.0884, 0.2555, 0.8239], ["O", 0.3563, 0.3236, 0.7135], ["O", 0.9915, 0.9462, 0.9612], ["O", 0.3027, 0.1286, 0.96], ["O", 0.7857, 0.6297, 0.9608], ["Si", 0.1658, 0.904, 0.7717], ["Mg", 0.8153, 0.8141, 0.9453], ["O", 0.0975, 0.544, 0.692], ["O", 0.4581, 0.7622, 0.8205], ["Mg", 0.2471, 0.2255, 0.932], ["O", 0.5045, 0.0025, 0.733], ["O", 0.7729, 0.3613, 0.7697], ["Mg", 0.491, 0.5293, 0.7001], ["Si", 0.0353, 0.3077, 0.8509], ["O", 0.35, 0.4538, 0.7996], ["O", 0.2807, 0.8228, 0.7017], ["Si", 0.0311, 0.5623, 0.8271], ["Mg", 0.3477, 0.5061, 0.9415], ["O", 0.2575, 0.9798, 0.7435], ["O", 0.8744, 0.3693, 0.7206], ["O", 0.5365, 0.7512, 0.7168], ["O", 0.9947, 0.8097, 0.8904], ["O", 0.1516, 0.8743, 0.6335], ["O", 0.9738, 0.412, 0.843], ["O", 0.6279, 0.7979, 0.7697], ["O", 0.2162, 0.7924, 0.7829], ["O", 0.7667, 0.7521, 0.8592], ["Mg", 0.5053, 0.1775, 0.6561], ["Si", 0.9742, 0.3821, 0.6933], ["O", 0.464, 0.9991, 0.8319], ["O", 0.5582, 0.5575, 0.7429], ["Si", 0.9063, 0.7394, 0.7357], ["O", 0.6001, 0.4949, 0.8069], ["O", 0.6461, 0.0257, 0.676], ["O", 0.6092, 0.2612, 0.8726], ["O", 0.8217, 0.1302, 0.6301], ["Mg", 0.6248, 0.441, 0.7652], ["Si", 0.825, 0.7068, 0.8857], ["Mg", 0.8464, 0.3407, 0.9455], ["O", 0.7886, 0.7198, 0.6285], ["O", 0.4055, 0.6408, 0.8888], ["O", 0.6482, 0.6675, 0.6739], ["O", 0.0345, 0.2765, 0.6898], ["Si", 0.628, 0.7226, 0.7397], ["Si", 0.4646, 0.2683, 0.7087], ["O", 0.0128, 0.072, 0.726], ["O", 0.5135, 0.4863, 0.9611], ["Si", 0.6514, 0.4778, 0.95], ["Mg", 0.6622, 0.5178, 0.6549], ["Mg", 0.1625, 0.2604, 0.7168], ["Mg", 0.6095, 0.7967, 0.8885], ["Mg", 0.4375, 0.6515, 0.7882], ["O", 0.6805, 0.0013, 0.8051], ["O", 0.6832, 0.8676, 0.962], ["O", 0.6857, 0.3613, 0.9642], ["Mg", 0.6651, 0.1875, 0.746], ["O", 0.2958, 0.6394, 0.9615], ["O", 0.5439, 0.0387, 0.6293], ["O", 0.6956, 0.3667, 0.6314], ["O", 0.251, 0.9839, 0.8621], ["O", 0.9119, 0.1751, 0.8668], ["Mg", 0.1671, 0.1215, 0.8245], ["O", 0.8006, 0.845, 0.812], ["O", 0.1899, 0.358, 0.6324], ["O", 0.8543, 0.936, 0.6679], ["O", 0.5279, 0.9899, 0.9612], ["O", 0.1625, 0.7896, 0.9614], ["O", 0.8551, 0.3297, 0.6685], ["Mg", 0.1572, 0.9526, 0.9433], ["Mg", 0.9834, 0.9459, 0.6967], ["Mg", 0.6315, 0.9585, 0.7128], ["O", 0.6728, 0.987, 0.9145], ["O", 0.814, 0.5702, 0.7409], ["O", 0.0639, 0.2856, 0.7535], ["Mg", 0.071, 0.7024, 0.6818], ["O", 0.0138, 0.5094, 0.9622], ["O", 0.554, 0.285, 0.7366], ["Si", 0.5551, 0.9217, 0.8294], ["O", 0.3332, 0.6401, 0.6298], ["O", 0.1672, 0.0552, 0.9086], ["O", 0.2979, 0.6252, 0.7572], ["O", 0.3386, 0.3942, 0.9077], ["Si", 0.7536, 0.9211, 0.7902], ["O", 0.3338, 0.1442, 0.6314], ["O", 0.8027, 0.1509, 0.9605], ["O", 0.8667, 0.5743, 0.6645], ["O", 0.375, 0.25, 0.8264], ["O", 0.1473, 0.0594, 0.6742], ["O", 0.9948, 0.7828, 0.7073], ["O", 0.1889, 0.9893, 0.8001], ["Si", 0.348, 0.4775, 0.8791], ["Si", 0.1577, 0.6466, 0.9485], ["Si", 0.3304, 0.5048, 0.6442], ["O", 0.1824, 0.4243, 0.869], ["Si", 0.443, 0.417, 0.8211], ["O", 0.3409, 0.5274, 0.678], ["Mg", 0.303, 0.655, 0.7061], ["O", 0.4434, 0.4765, 0.8534], ["O", 0.0543, 0.0525, 0.6262], ["O", 0.1143, 0.5328, 0.7992], ["Mg", 0.15, 0.37, 0.7898], ["Si", 0.7411, 0.7944, 0.6529], ["O", 0.1999, 0.3358, 0.9591], ["O", 0.7355, 0.7319, 0.9103], ["Si", 0.9348, 0.1263, 0.7471], ["O", 0.1603, 0.6848, 0.845], ["Mg", 0.9967, 0.1553, 0.655], ["Mg", 0.4433, 0.1474, 0.8505], ["Si", 0.1726, 0.0284, 0.6428], ["Si", 0.7087, 0.3892, 0.8929], ["Si", 0.6673, 0.999, 0.9482], ["Mg", 0.2182, 0.632, 0.8791], ["O", 0.7997, 0.5486, 0.88], ["O", 0.803, 0.3289, 0.9069], ["O", 0.0419, 0.0197, 0.8563], ["O", 0.9228, 0.6079, 0.8176], ["Si", 0.3581, 0.9689, 0.719], ["Si", 0.88, 0.4656, 0.7469], ["Si", 0.1733, 0.6364, 0.7716], ["Si", 0.1161, 0.9694, 0.8791], ["O", 0.5529, 0.3537, 0.6804]]}, "definitions": "The barrier for holes is the channel's valence edge less the insulator's, and that for electrons is the insulator's conduction edge less the channel's. By our own rule, the glass's valence edge passes over one filled level for every 20 anions, which in oxides usually puts it 0.2 to 0.7 eV under the highest, and with nitrogen can put it further. Its conduction edge passes over up to as many empty levels that are spread over fewer than ten atoms.", "run_times": ["r²SCAN and HSE06 on the channel's crystal (4 atoms): 11 s on 16 vCPUs (Intel Xeon).", "melt, quench and vibrations of the glass with PET-MAD, 6 runs (120 atoms): 3,242 to 4,259 s each on 4 vCPUs (AMD EPYC).", "r²SCAN relaxation of the glass in the DFT code, 6 runs (120 atoms): 161 to 710 s each on 16 vCPUs (Intel Xeon).", "levels of the glass in the DFT code, once with HSE06 and twice with dielectric-dependent PBE0, 6 runs (120 atoms): 285 to 844 s each on 16 vCPUs (AMD EPYC, Intel Xeon).", "melt and quench of the insulator on the channel with PET-MAD, 10 runs (307 atoms): 911 to 2,134 s each on 16 vCPUs (AMD EPYC, Intel Xeon).", "r²SCAN relaxation of the stack in the DFT code, 10 runs (397 atoms): 292 to 1,177 s each on 16 vCPUs (AMD EPYC, Intel Xeon)."]}